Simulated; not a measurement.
{"formula": "CuAl", "space_group": "P-6m2", "property": "Bader charges", "method": {"name": "r²SCAN, with Bader's analysis of the density", "program": "our DFT code", "known_error": "In our tests on over 100 crystals, our DFT code's and VASP's mean charges of an element differed by 0.01 e in the median, and by about 0.3 e at most, in perchlorates, where our DFT code's match a calculation with all the electrons."}, "notes": ["A Bader charge is not an oxidation state: in a salt it's usually smaller, and in an alloy it also counts how the atoms share the space.", "Our own script averages the atoms' charges, and gives any maximum of the density on a bond between two like atoms of a non-metal or metalloid to those atoms.", "Electrons between the atoms, as in an electride, count as an atom's unless the density has a maximum there."], "caution": "The crystal's structure or ground state is in some doubt; see the notes after the results.", "structure": {"cell": {"a": 2.754, "c": 4.041}, "sites": [["Cu", "1a", 0, 0, 0], ["Al", "1d", "1/3", "2/3", 0.5]], "relaxed_in": "r²SCAN", "starting_structure": "a calculated one from the Alexandria database"}, "values": {"mean_charges_e": {"Cu": -0.96, "Al": 0.96}, "mean_basin_volumes_Å3": {"Cu": 16.2, "Al": 10.3}}, "ground_state": {"method": "r²SCAN", "program": "our DFT code", "energy_above_hull_meV_per_atom": 101, "magnetic_order": "none"}, "notes_on_the_results": {"notes": ["The remaining notes are on the crystal's structure and ground state.", "The crystal lies 101 meV per atom above another structure of this formula, a measured one (COD 9017528) in space group C2/m."]}, "run_times": {"this_property": ["Our DFT code, r²SCAN single point with Bader charges (2 atoms, 9,792 k-points): 6 s on 4 vCPUs (AMD EPYC)."]}}